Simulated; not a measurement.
{"formula": "In7AlAs8", "space_group": "F-43m", "property": "point defect", "of": {"defect": "O on As's site", "site": ["As", "16e", 0.875, 0.875, 0.875]}, "method": {"name": "HSE06 supercell at one k-point, with the atoms held where r²SCAN+rVV10 left them after a search in PBEsol, and corrected for its size", "program": "VASP 6.6.1, with our DFT code for the band gap and the permittivities, and pydefect 0.10.1 for the correction", "known_error": "Twenty donors' levels were 0.13 eV from measured ones on average, but the eight deeper than 0.1 eV were 0.3 off and the worst 1.2."}, "notes": ["A shallow level's depth isn't the hybrid's own, since the model takes its mass and permittivity from the study in r²SCAN."], "caution": "Some of these results are doubtful; see the notes after them.", "values": {"host_band_gap_eV": 0.69, "stable_charges": [1, 0], "transition_levels": [{"charges": "+1/0", "above_valence_band_eV": 0.69, "below_conduction_band_eV": 0.0, "kind": "shallow donor"}]}, "structure": {"cell": {"a": 12.055}, "sites": [["In", "4a", 0, 0, 0], ["In", "24g", 0.0007, 0.25, 0.25], ["Al", "4b", 0.5, 0.5, 0.5], ["As", "16e", 0.3804, 0.3804, 0.3804], ["As", "16e", 0.875, 0.875, 0.875]], "relaxed_in": "r²SCAN+rVV10", "starting_structure": "an ordered model of a disordered alloy, made by putting other elements into a structure from the Materials Project or the Crystallography Open Database and relaxing it with the learned potential PET-OMat"}, "ground_state": {"method": "r²SCAN+rVV10", "program": "our DFT code", "energy_above_hull_meV_per_atom": 8, "magnetic_order": "none"}, "notes_on_the_results": {"notes": ["Charges from +1 to −1 were calculated, in a supercell of 64 atoms whose images lie 12.1 Å apart. There, at one mean-value k-point, away from Γ, VASP relaxed nine defect structures with PBEsol, and then, with r²SCAN+rVV10, the best at each charge that the defect held. A relaxation stops, often at its first step in the second functional, once it is predicted to gain under 4 meV more in the first or 8 meV in the second, and that gain is counted. One that runs out of steps may have up to 50 meV left. The size correction (after Kumagai and Oba) uses a static permittivity of 13.7, from our DFT code's perturbation theory with r²SCAN. That functional gives this crystal a direct gap of only 0.43 eV, so the permittivity is a rough one, from a coarse k-mesh that avoids the points of high symmetry. Of two sites it is on the one that is lowest at a charge of +1, by 0.24 eV in PBEsol. Its other charges were started only there, and on another site its levels may differ.", "VASP then ran HSE06 on three of the defect's structures and on the perfect cell, with the atoms held. Those are the states that were stable in r²SCAN or might become so, and the hybrid hasn't tested any other charge. The valence-band top is the perfect cell's highest level, moved by r²SCAN's step from its k-point to the true top, and the gap of 0.7 eV is HSE06's by our DFT code.", "As the Fermi level rises through the gap, the defect's charge goes from +1 to 0. (+1/0) is shallow: no deeper state of its electron was found, and a hydrogen-like model with a calculated band mass of 0.059 free-electron masses binds it by under 0.01 eV. No negative state was found to be stable in the gap (though the crossing (+1/−1) lies only 0.32 eV inside the conduction band).", "Counting from the valence-band top, the study from r²SCAN+rVV10's energies, in the same gap, has (+1/0) shallow, under 0.01 eV from the conduction-band bottom by a hydrogen-like model.", "At a charge of +1, it has 4 In at 2.32 Å, where As had 4 In at 2.61 Å.", "A DX centre isn't ruled out, since the search has missed that deep state of charge −1 in other such donors. With so narrow a gap in r²SCAN the bands are far from parabolic, so the band mass is rough, and so is a shallow level's depth. Only the nearest neighbours are listed, so longer bonds may be left out.", "The remaining notes are on the crystal's structure and ground state.", "In r²SCAN+rVV10, a gap as narrow as this crystal's is often half the real one, or less."]}, "run_times": {"this_property": ["Our DFT code, r²SCAN single point, 2 runs (16 atoms): 6 s (3×3×3 k-mesh) and 12 s (5×5×5 k-mesh) on 4 vCPUs (AMD EPYC).", "Our DFT code, r²SCAN single point with band energies (16 atoms, 4×4×4 k-mesh, bands at 32 k-points): 15 s on 16 vCPUs (AMD EPYC).", "Our DFT code, r²SCAN single point with band energies, 2 runs (16 atoms, 4×4×4 k-mesh): 10 s (bands at 2 k-points) and 15 s (bands at 4 k-points) on 4 vCPUs (AMD EPYC).", "Our DFT code, HSE06 single point (16 atoms, 4×4×4 k-mesh): 91 s on 16 vCPUs (AMD EPYC).", "Our DFT code, r²SCAN DFPT permittivity and Born charges with their ground state (16 atoms, 3×3×3 k-mesh): 1.9 min on 16 vCPUs (AMD EPYC).", "Our DFT code, r²SCAN DFPT Γ-point phonons with their ground state (16 atoms, 3×3×3 k-mesh): 11 min on 16 vCPUs (AMD EPYC).", "pydefect, finite-size charge corrections, 11 runs: 2 to 4 s each on 4 vCPUs (AMD EPYC), summing to 26 s.", "Its runs, timed or not, include those on the perfect crystal, and the semilocal search for the defect's structures."]}}